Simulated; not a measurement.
{"formula": "NaTiO(PO4)", "space_group": "Pna2_1", "property": "orbital make-up of the electronic states", "method": {"name": "r²SCAN, with Löwdin's projections of the states", "program": "our DFT code", "known_error": "In our tests on 61 crystals, our DFT code and VASP agreed within 0.05 eV on a centre and 1 point on a share nine times in ten, but another choice of orbitals often changes a share by 10 to 60% of itself, and typically moves a centre by 0.1 eV, or by 0.3 for an early metal's d and 0.7 for a metal's p."}, "notes": ["Our DFT code projects the states on free atoms' orbitals, made orthogonal by Löwdin's method, and our own script averages over energy, so counts and shares are approximate.", "A shell's centre is the mean energy of the middle 80% of its filled states, over all its element's atoms, and its marks are the means around their 10% and 90% points. Its count includes its share of the bonds, so a formally empty shell has one too.", "What a shell has below the lowest energy that is counted, as in the 2s bands of N, O and F, is left out, so its count can be short.", "Energies are from the valence-band top, and states are counted down to −12 eV. A shell may have gaps between its marks, so its centre is a mean and needn't be a level. Weight in a distant band can pull a mark far out, and the centre too.", "The shares of the highest filled and the lowest empty state are means over any states that are degenerate with them. Those within 0.3 eV can differ, since a flatter band nearby can outweigh that state.", "The rest of the states lies in shells that aren't named, such as most elements' outer s, or in no orbital, as between the atoms. Most metals' empty p shells aren't projected on, so their neighbours' counts and shares take in part of that weight.", "The remaining notes are on the crystal's structure and ground state.", "In a wide-gap oxide of Ti, V, Nb, Ta, Mo or W, the gap in r²SCAN is typically 0 to 15% below the measured edge of absorption, by our tests."], "caution": "The crystal's structure or ground state is in some doubt; see the notes after the results.", "values": {"filled_shells": {"Ti 3d": {"electrons_per_atom": 1.9, "centre_eV": -2.95, "lower_mark_eV": -5.8, "upper_mark_eV": -0.9}, "P 3p": {"electrons_per_atom": 1.0, "centre_eV": -4.95, "lower_mark_eV": -5.8, "upper_mark_eV": -2.5}, "O 2p": {"electrons_per_atom": 5.0, "centre_eV": -2.41, "lower_mark_eV": -5.7, "upper_mark_eV": -0.4}}, "shares_within_0.3_eV_of_the_valence_band_top_percent": {"O 2p": 96, "Ti 3d": 2, "the rest": 1}, "shares_within_0.3_eV_of_the_conduction_band_bottom_percent": {"Ti 3d": 86, "O 2p": 10, "P 3p": 1, "the rest": 3}, "shares_of_the_highest_filled_state_percent": {"O 2p": 98, "Ti 3d": 1, "the rest": 1}, "shares_of_the_lowest_empty_state_percent": {"Ti 3d": 87, "O 2p": 9, "P 3p": 1, "the rest": 2}}, "structure": {"cell": {"a": 12.592, "b": 6.273, "c": 10.567}, "sites": [["Na", "4a", 0.1005, 0.2447, 0], ["Na", "4a", 0.1612, 0.7001, 0.2997], ["Ti", "4a", 0.1297, 0.9764, 0.57], ["Ti", "4a", 0.2279, 0.7138, 0.8341], ["P", "4a", 0.0185, 0.1571, 0.3038], ["P", "4a", 0.1836, 0.4722, 0.5678], ["O", "4a", 0.0055, 0.0694, 0.168], ["O", "4a", 0.0268, 0.9726, 0.3979], ["O", "4a", 0.0757, 0.6944, 0.8385], ["O", "4a", 0.1094, 0.2807, 0.5775], ["O", "4a", 0.1168, 0.6654, 0.5294], ["O", "4a", 0.1191, 0.2965, 0.3046], ["O", "4a", 0.2097, 0.9458, 0.7031], ["O", "4a", 0.2297, 0.9437, 0.9653], ["O", "4a", 0.2428, 0.0039, 0.4465], ["O", "4a", 0.2413, 0.5032, 0.6945]], "relaxed_in": "r²SCAN", "starting_structure": "a calculated one from the Materials Cloud three-dimensional crystals database, as copied in the data set Massive Atomic Diversity"}, "ground_state": {"method": "r²SCAN", "program": "our DFT code", "energy_above_hull_meV_per_atom": 18, "magnetic_order": "none"}, "notes_on_the_results": {"notes": ["The remaining notes are on the crystal's structure and ground state.", "The crystal lies 18 meV per atom above another structure of this formula, one from the Materials Project in space group P2_1/c."]}, "run_times": {"this_property": ["Our DFT code, r²SCAN single point with density of states (64 atoms, 36 k-points, 270-point k-mesh for the density of states): 16 min on 16 vCPUs (Intel Xeon)."]}}